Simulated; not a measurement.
{"formula": "Ca2NiN2", "space_group": "I4/mmm", "property": "surface energy and band edges", "of": {"face": "(1 1 0)", "termination": "Ca2NiN2, with Ca2NiN2 at 2.52 Å beneath it as cut"}, "method": {"name": "r²SCAN on a slab, with HSE06 for the band edges that are marked so", "program": "dft", "known_error": "Magnets with a gap are untested, and on ten faces of other crystals ionisation energies were on average 0.8 eV too low in r²SCAN and 0.4 eV off in HSE06, and up to 1.7 and 1.1 too low."}, "notes": ["The slab was started in the crystal's magnetic order, and no other was tried at the face.", "The moments are sizes, for each element's outermost atoms, however deep those lie. Each is within a sphere whose radius is about 0.4 of its atom's shortest bond, so a change in that bond at the face changes the value by that alone.", "The cut breaks 13.2 Ca–N (2.52 Å) bonds per nm², for the two new faces together.", "The slab's atoms weren't shaken in DFT, so any distortion that orders the orbitals at the face may have been missed. In our tests with a U on six faces whose ions have a choice of orbitals, shaking lowered two surface energies, by 12 and 23%.", "The slab is bare and stoichiometric. A learned potential (PET-OMat) chose its cut and starting positions, from which r²SCAN relaxed it, with its middle held. A reconstruction may have been missed.", "The remaining notes are on the crystal's structure and ground state.", "r²SCAN can choose the wrong magnetic order, or give one to a crystal that really has none."], "caution": "The crystal's structure or ground state is in some doubt; see the notes after the results.", "structure": {"cell": {"a": 3.558, "c": 12.069}, "sites": [["Ca", "4e", 0, 0, 0.3476], ["Ni", "2a", 0, 0, 0], ["N", "4e", 0, 0, 0.1444]], "relaxed_in": "r²SCAN", "starting_structure": "a measured one from the Crystallography Open Database", "slab": {"atoms": 40, "thickness_A": 20.1, "surface_cell": {"a": 5.03, "b": 6.54, "gamma": 112.6}}}, "values": {"surface_energy_J_per_m2": 0.75, "ionisation_energy_eV": 3.86, "electron_affinity_eV": 2.93, "ionisation_energy_hse06_eV": 4.53, "electron_affinity_hse06_eV": 2.12, "gap_at_face_eV": 0.93, "tensile_surface_stress_averaged_over_directions_N_per_m": 1.4, "outer_atoms_move_out_from_slab_middle_A": {"N": -0.05, "Ca": -0.05, "Ni": 0.04}, "moment_within_spheres_of_topmost_atoms_μB": {"Ni": 1.11}, "their_moment_within_spheres_in_the_crystal_μB": {"Ni": 1.09}}, "ground_state": {"method": "r²SCAN", "program": "dft", "energy_above_hull_meV_per_atom": 0, "magnetic_order": "antiferromagnetic"}, "notes_on_the_results": {"notes": ["The remaining notes are on the crystal's structure and ground state.", "Without a U, the gap in r²SCAN of a compound with moments on an open d shell can be several times too narrow."]}, "run_times": {"this_property": ["The learned potential PET-OMat, first guess at the structure, which DFT may not use (10 atoms): 8 s on 4 vCPUs (AMD EPYC).", "The learned potential PET-OMat, screening and relaxations of candidate slabs, 3 runs (at most 96 atoms): from 36 s (1 face) to 2.6 min (13 faces) on 16 vCPUs (Intel Xeon), summing to 4.8 min.", "r²SCAN relaxation in a fixed cell, 6 runs (spin-polarised, cell with vacuum): from 15 s (20 atoms, 25 k-points, 4 steps) to 1.9 min (60 atoms, 16 k-points, 4 steps) on 16 vCPUs (AMD EPYC), summing to 4.8 min.", "r²SCAN single point, 8 runs (spin-polarised, cell with vacuum): from 16 s (20 atoms, 36 k-points) to 76 s (60 atoms, 20 k-points) on 16 vCPUs (AMD EPYC), summing to 5.1 min.", "r²SCAN single point, 4 runs (spin-polarised): from 18 s (10 atoms, 252 k-points) to 31 s (10 atoms, 200 k-points) on 4 vCPUs, summing to 97 s.", "r²SCAN single point with band energies, 3 runs (spin-polarised, cell with vacuum): from 42 s (30 atoms, 36 k-points, bands at 28 k-points) to 2.1 min (60 atoms, 20 k-points, bands at 20 k-points) on 16 vCPUs (AMD EPYC), summing to 4.5 min.", "r²SCAN single point with band energies, 2 runs (10 atoms, bands at 1 k-point, spin-polarised): 9 s (48 k-points) and 19 s (162 k-points) on 4 vCPUs (AMD EPYC).", "HSE06 single point with band energies (10 atoms, 48 k-points, bands at 6 k-points, spin-polarised): 26 s on 16 vCPUs (AMD EPYC).", "HSE06 single point, 3 runs (spin-polarised, cell with vacuum): from 14 min (20 atoms, 16 k-points) to 53 min (40 atoms, 9 k-points) on 16 vCPUs (AMD EPYC), summing to 1.8 h.", "Together these used 34 vCPU-hours.", "These runs were for 3 cuts of its faces together."]}}